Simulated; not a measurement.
{"formula": "MoIrZn", "space_group": "P4mm", "property": "orbital make-up of the electronic states", "method": {"name": "r²SCAN, with Löwdin's projections of the states", "program": "our DFT code", "known_error": "In our tests on 61 crystals, our DFT code and VASP agreed within 0.05 eV on a centre and 1 point on a share nine times in ten, but another choice of orbitals often changes a share by 10 to 60% of itself, and typically moves a centre by 0.1 eV, or by 0.3 for an early metal's d and 0.7 for a metal's p."}, "notes": ["Our DFT code projects the states on free atoms' orbitals, made orthogonal by Löwdin's method, and our own script averages over energy, so counts and shares are approximate.", "A shell's centre is the mean energy of the middle 80% of its filled states, over all its element's atoms, and its marks are the means around their 10% and 90% points. Its count includes its share of the bonds, so a formally empty shell has one too.", "In our tests against measurement (in arXiv:1505.05245 and arXiv:2007.11150), r²SCAN put the d states of Zn and Cd 1.6 to 3.2 eV too high.", "Energies are from the Fermi level, and states are counted down to −12 eV, or −17 for Mo 4d and Zn 3d. A shell may have gaps between its marks, so its centre is a mean and needn't be a level. Weight in a distant band can pull a mark far out, and the centre too.", "Densities of states are of both spins, and are converged to about 5%, except beside narrow peaks and in dips. Those at the Fermi level are averaged over about 0.1 eV, so beside a steep edge they take in its tail.", "The rest of the states lies in shells that aren't named, such as most elements' outer s, or in no orbital, as between the atoms. Most metals' empty p shells aren't projected on, so their neighbours' counts and shares take in part of that weight.", "These states are calculated without spin–orbit coupling, which would split Ir 5d."], "values": {"filled_shells": {"Mo 4d": {"electrons_per_atom": 5.3, "centre_eV": -2.85, "lower_mark_eV": -5.7, "upper_mark_eV": -0.7}, "Ir 5d": {"electrons_per_atom": 7.9, "centre_eV": -3.45, "lower_mark_eV": -5.8, "upper_mark_eV": -1.1}, "Zn 3d": {"electrons_per_atom": 10.0, "centre_eV": -7.67, "lower_mark_eV": -8.3, "upper_mark_eV": -7.0}}, "states_at_the_fermi_level_per_eV_per_atom": 0.39, "mean_states_per_eV_per_atom_in_ranges_from_the_fermi_level": {"−1.5 to 0 eV": 0.73, "−0.3 to 0 eV": 0.42, "0 to 0.3 eV": 0.33, "0 to 1.5 eV": 0.57}, "shares_at_the_fermi_level_percent": {"Mo 4d": 58, "Ir 5d": 25, "Zn 3d": 1, "the rest": 16}, "states_at_the_fermi_level_per_eV_per_atom_of_its_element": {"Mo 4d": 0.68, "Ir 5d": 0.29, "Zn 3d": 0.01}}, "structure": {"cell": {"a": 2.793, "c": 11.074}, "sites": [["Mo", "1a", 0, 0, 0], ["Mo", "1a", 0, 0, 0.3466], ["Ir", "1b", 0.5, 0.5, 0.1668], ["Ir", "1b", 0.5, 0.5, 0.5087], ["Zn", "1a", 0, 0, 0.6686], ["Zn", "1b", 0.5, 0.5, 0.8284]], "relaxed_in": "r²SCAN", "starting_structure": "a calculated one from the Alexandria database"}, "ground_state": {"method": "r²SCAN", "program": "our DFT code", "energy_above_hull_meV_per_atom": 58, "magnetic_order": "none"}, "notes_on_the_results": {"notes": ["Within 1.5 eV of the Fermi level the density of states, per eV and atom and averaged over about 0.1 eV, is highest (1.02) at the lower end of that range. Within 1.5 eV of the Fermi level it is lowest (0.28) at +0.35 eV."]}, "run_times": {"this_property": ["Our DFT code, r²SCAN single point with density of states (6 atoms, 676 k-points, 3,174-point k-mesh for the density of states): 59 s on 4 vCPUs (AMD EPYC)."]}}